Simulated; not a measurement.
{"material": "amorphous Ta₀.₆Mg₀.₄O₁.₉ on Si", "family": "amorphous insulators on silicon, germanium and other cubic channels", "design": {"channel": "Si", "host": "Ta", "guest": "Mg", "share": 0.4, "nitrogen": 0}, "what": "one cell of amorphous Ta₀.₆Mg₀.₄O₁.₉", "formula": "Mg15Ta22O70", "method": "Quenched from the melt with the learned potential PET-MAD, which also gave the vibrations, and relaxed with its cell in r²SCAN (our DFT code). The gap with vibrations is from one snapshot, so its difference from the gap at rest is noisy. A gap is at Γ. It passes over one filled level for every 20 anions, and up to as many empty ones that are spread over fewer than ten atoms. The optical permittivity is from r²SCAN in VASP.", "check_against_measurements": {"summary": "This method failed its check, against internal photoemission from one group on 12 channels and photoemission from seven groups on silicon. Between channels, a change in the insulator's conduction edge over the channel's valence edge was 0.68 eV off (root mean square), where 0.5 was allowed and predicting no change gives 0.70. A change of insulator was 0.69 eV off for electrons, against 0.64, and 0.87 for holes, against 0.92. Without silica, both were about twice as far off as predicting no change. Against internal photoemission, the conduction edges of insulators other than silica lay 0.5 eV too low on silicon, on average, and 0.5 eV too high on germanium. Barriers for holes were 0.7 eV too high on average, and Al₂O₃'s and HfO₂'s on silicon 0.9 to 2.3 eV too high. Nine of the alloy channels weren't compared, SiGe among them. The channel's gap, which the barrier for electrons subtracts, is unchecked, as are the density, the permittivity and the bonds.", "properties": {}}, "caveats": ["By our own rule, a cell is partly crystallised if its cations' strongest Bragg peak is over half a perfect crystal's. Glassy ones have 0.15 to 0.4 of it, and some lie between.", "The hybrid's gaps of these glasses can miss those of real films by about 2 eV either way. Silica's is 9.9 eV against a measured 8.9 (Afanas'ev and Stesmans, 2000)."], "quench_ps": 14.1, "partly_crystallised": false, "density_g_cm3": 6.256, "optical_permittivity_zz": 3.57, "gap_ev": {"r2scan": 4.107, "hse06": 5.186, "dielectric_dependent_pbe0": 6.239, "dielectric_dependent_pbe0_with_vibrations": 6.437}, "cations": {"Mg": {"anions_around": 4.8, "median_bond_angstrom": 2.033}, "Ta": {"anions_around": 5.5, "median_bond_angstrom": 1.949}}, "largest_force_left_ev_angstrom": 0.043, "structure_from_learned_potential": {"lattice_angstrom": [[11.328, 0.0, 0.0], [0.0, 11.328, 0.0], [0.0, 0.0, 11.328]], "sites_fractional": [["Mg", 0.5023, 0.2816, 0.281], ["O", 0.9925, 0.5145, 0.8544], ["O", 0.2651, 0.4887, 0.9958], ["Mg", 0.0115, 0.3838, 0.1883], ["O", 0.6677, 0.052, 0.08], ["O", 0.8664, 0.1555, 0.4565], ["O", 0.0115, 0.2603, 0.6974], ["Ta", 0.3894, 0.3762, 0.0397], ["O", 0.4966, 0.8825, 0.1839], ["O", 0.4889, 0.3004, 0.4588], ["O", 0.8171, 0.6038, 0.4199], ["O", 0.3723, 0.6798, 0.8765], ["O", 0.9978, 0.9534, 0.441], ["O", 0.1616, 0.06, 0.0608], ["Ta", 0.1154, 0.067, 0.4057], ["Mg", 0.4387, 0.2332, 0.7785], ["Ta", 0.401, 0.9779, 0.2903], ["O", 0.2635, 0.6508, 0.4374], ["Mg", 0.3345, 0.5693, 0.2743], ["Ta", 0.8455, 0.8835, 0.1942], ["O", 0.2357, 0.0109, 0.304], ["Mg", 0.4564, 0.5492, 0.7943], ["Ta", 0.0115, 0.6828, 0.8004], ["O", 0.7314, 0.2554, 0.6665], ["O", 0.2662, 0.1924, 0.699], ["O", 0.6905, 0.221, 0.2813], ["O", 0.7376, 0.8071, 0.1015], ["Ta", 0.4605, 0.4382, 0.5395], ["O", 0.8766, 0.3976, 0.3107], ["O", 0.0922, 0.3006, 0.0522], ["O", 0.3733, 0.5916, 0.6313], ["O", 0.4772, 0.1085, 0.3447], ["Ta", 0.8107, 0.9899, 0.5056], ["Mg", 0.4773, 0.8232, 0.8286], ["O", 0.0364, 0.1361, 0.263], ["Ta", 0.8538, 0.5223, 0.9577], ["O", 0.5862, 0.2059, 0.8805], ["O", 0.8189, 0.8285, 0.5407], ["O", 0.6369, 0.6836, 0.2637], ["Ta", 0.2092, 0.5739, 0.5668], ["Mg", 0.4206, 0.7438, 0.5266], ["O", 0.9236, 0.9974, 0.1127], ["Mg", 0.5365, 0.1394, 0.5079], ["Ta", 0.5562, 0.7445, 0.1272], ["Ta", 0.6461, 0.5862, 0.4006], ["Ta", 0.5424, 0.1168, 0.0154], ["O", 0.6608, 0.0259, 0.528], ["Mg", 0.1287, 0.4138, 0.9143], ["O", 0.5415, 0.2769, 0.0995], ["O", 0.1165, 0.6903, 0.9422], ["Ta", 0.7103, 0.7152, 0.6579], ["Ta", 0.0239, 0.1515, 0.0807], ["Mg", 0.8477, 0.1388, 0.2807], ["O", 0.8812, 0.2475, 0.1381], ["Ta", 0.8744, 0.2483, 0.5989], ["O", 0.4671, 0.5573, 0.4085], ["O", 0.8847, 0.0535, 0.6571], ["O", 0.9609, 0.5173, 0.0886], ["O", 0.0064, 0.8583, 0.8057], ["O", 0.3921, 0.858, 0.672], ["O", 0.2178, 0.0035, 0.5412], ["O", 0.1975, 0.416, 0.756], ["O", 0.4547, 0.0993, 0.6535], ["O", 0.5724, 0.7592, 0.964], ["O", 0.6357, 0.4491, 0.2936], ["O", 0.9856, 0.1215, 0.9145], ["O", 0.8696, 0.4006, 0.5415], ["O", 0.0381, 0.6481, 0.4882], ["O", 0.6549, 0.8297, 0.7543], ["Ta", 0.1674, 0.3068, 0.6385], ["O", 0.6344, 0.4765, 0.5355], ["O", 0.1206, 0.2104, 0.4865], ["Ta", 0.9634, 0.5062, 0.4379], ["O", 0.4159, 0.8726, 0.4092], ["O", 0.9497, 0.7695, 0.2531], ["O", 0.7656, 0.4282, 0.8495], ["O", 0.083, 0.4494, 0.5498], ["O", 0.287, 0.4083, 0.5364], ["O", 0.8462, 0.6826, 0.926], ["O", 0.7982, 0.9644, 0.8846], ["O", 0.2124, 0.6498, 0.1692], ["O", 0.4276, 0.6424, 0.1273], ["O", 0.135, 0.6648, 0.6957], ["O", 0.3742, 0.3967, 0.2073], ["O", 0.6076, 0.7137, 0.5193], ["Mg", 0.6409, 0.356, 0.9498], ["Ta", 0.2991, 0.9987, 0.9866], ["O", 0.6287, 0.5956, 0.7352], ["O", 0.067, 0.4992, 0.3063], ["O", 0.4915, 0.389, 0.701], ["O", 0.4974, 0.4548, 0.9429], ["Mg", 0.0471, 0.6335, 0.1913], ["O", 0.791, 0.9696, 0.3259], ["Ta", 0.2683, 0.6689, 0.0089], ["Mg", 0.953, 0.7804, 0.4358], ["Ta", 0.9293, 0.0041, 0.813], ["Mg", 0.7274, 0.815, 0.923], ["O", 0.4607, 0.993, 0.9129], ["O", 0.3515, 0.2421, 0.9495], ["O", 0.7365, 0.4456, 0.0683], ["O", 0.2438, 0.9972, 0.8246], ["Mg", 0.6795, 0.4227, 0.6973], ["O", 0.2916, 0.8446, 0.0321], ["O", 0.3947, 0.0695, 0.1147], ["Ta", 0.3186, 0.0073, 0.6707], ["Ta", 0.7495, 0.357, 0.2161], ["O", 0.8729, 0.6716, 0.6993]]}, "structure_after_r2scan": {"lattice_angstrom": [[11.318, -0.006, -0.063], [-0.006, 11.379, 0.06], [-0.063, 0.06, 11.265]], "sites_fractional": [["Mg", 0.5036, 0.2808, 0.2833], ["O", 0.9938, 0.5151, 0.8531], ["O", 0.2657, 0.49, 0.9956], ["Mg", 0.0115, 0.3826, 0.1902], ["O", 0.6697, 0.0529, 0.0844], ["O", 0.8654, 0.1534, 0.4541], ["O", 0.0118, 0.2577, 0.6955], ["Ta", 0.3902, 0.3775, 0.0395], ["O", 0.4953, 0.8824, 0.1853], ["O", 0.4871, 0.3008, 0.4611], ["O", 0.8149, 0.6007, 0.4225], ["O", 0.3723, 0.6807, 0.8775], ["O", 0.0009, 0.9546, 0.4423], ["O", 0.1615, 0.0654, 0.059], ["Ta", 0.116, 0.0693, 0.4051], ["Mg", 0.4385, 0.2342, 0.7781], ["Ta", 0.4017, 0.9804, 0.2916], ["O", 0.2634, 0.6519, 0.4384], ["Mg", 0.3356, 0.5679, 0.2745], ["Ta", 0.8478, 0.8822, 0.1927], ["O", 0.2368, 0.0169, 0.3034], ["Mg", 0.4581, 0.5513, 0.7951], ["Ta", 0.0124, 0.6832, 0.8002], ["O", 0.7279, 0.2529, 0.6607], ["O", 0.2679, 0.1921, 0.6982], ["O", 0.6881, 0.2238, 0.2859], ["O", 0.7385, 0.8062, 0.1004], ["Ta", 0.4589, 0.4383, 0.5403], ["O", 0.8758, 0.3996, 0.308], ["O", 0.0897, 0.3015, 0.0529], ["O", 0.3748, 0.5908, 0.6319], ["O", 0.4794, 0.1083, 0.3482], ["Ta", 0.8109, 0.987, 0.504], ["Mg", 0.4763, 0.8263, 0.829], ["O", 0.0326, 0.1368, 0.2615], ["Ta", 0.8549, 0.5206, 0.9558], ["O", 0.5856, 0.2065, 0.8819], ["O", 0.821, 0.8257, 0.537], ["O", 0.6389, 0.6867, 0.2643], ["Ta", 0.2072, 0.5747, 0.5674], ["Mg", 0.4191, 0.7448, 0.5284], ["O", 0.9287, 0.9919, 0.1083], ["Mg", 0.5419, 0.1414, 0.5119], ["Ta", 0.5568, 0.7474, 0.1271], ["Ta", 0.6449, 0.5856, 0.3998], ["Ta", 0.5436, 0.1171, 0.0177], ["O", 0.661, 0.0212, 0.5265], ["Mg", 0.1287, 0.4141, 0.9149], ["O", 0.544, 0.2772, 0.1006], ["O", 0.116, 0.6902, 0.9446], ["Ta", 0.7108, 0.7127, 0.656], ["Ta", 0.0212, 0.1523, 0.0795], ["Mg", 0.8412, 0.1378, 0.2784], ["O", 0.8753, 0.2467, 0.1357], ["Ta", 0.8724, 0.2437, 0.5973], ["O", 0.4659, 0.5557, 0.4071], ["O", 0.8829, 0.0516, 0.6566], ["O", 0.9621, 0.5153, 0.088], ["O", 0.0017, 0.8567, 0.8085], ["O", 0.392, 0.8594, 0.6729], ["O", 0.2192, 0.0058, 0.5415], ["O", 0.1989, 0.4131, 0.7575], ["O", 0.4573, 0.0999, 0.6554], ["O", 0.5715, 0.7632, 0.9629], ["O", 0.6353, 0.451, 0.292], ["O", 0.9791, 0.124, 0.9142], ["O", 0.8711, 0.3952, 0.5379], ["O", 0.0389, 0.6464, 0.4888], ["O", 0.6565, 0.8268, 0.7506], ["Ta", 0.1666, 0.3064, 0.6388], ["O", 0.6338, 0.476, 0.536], ["O", 0.1207, 0.2121, 0.4844], ["Ta", 0.9619, 0.5055, 0.4374], ["O", 0.4135, 0.874, 0.4107], ["O", 0.9517, 0.7688, 0.2548], ["O", 0.7688, 0.4222, 0.8488], ["O", 0.0825, 0.4499, 0.5517], ["O", 0.2857, 0.4096, 0.5367], ["O", 0.8458, 0.6804, 0.9254], ["O", 0.7931, 0.9648, 0.8828], ["O", 0.2135, 0.648, 0.1705], ["O", 0.4286, 0.6441, 0.1268], ["O", 0.1373, 0.6654, 0.6976], ["O", 0.3759, 0.3959, 0.2076], ["O", 0.6058, 0.7122, 0.5177], ["Mg", 0.6413, 0.3558, 0.9496], ["Ta", 0.2973, 0.0002, 0.9873], ["O", 0.6311, 0.5935, 0.7363], ["O", 0.0673, 0.4987, 0.3076], ["O", 0.4932, 0.3893, 0.7028], ["O", 0.4991, 0.456, 0.9438], ["Mg", 0.0473, 0.6332, 0.1904], ["O", 0.7933, 0.969, 0.323], ["Ta", 0.2697, 0.6699, 0.0104], ["Mg", 0.961, 0.7833, 0.4374], ["Ta", 0.9261, 0.003, 0.8149], ["Mg", 0.7283, 0.8126, 0.9211], ["O", 0.4588, 0.9957, 0.9139], ["O", 0.3523, 0.2453, 0.949], ["O", 0.735, 0.4492, 0.0669], ["O", 0.2416, 0.9973, 0.8246], ["Mg", 0.6802, 0.4198, 0.6967], ["O", 0.2879, 0.8462, 0.0335], ["O", 0.3956, 0.0713, 0.1159], ["Ta", 0.3202, 0.0093, 0.6718], ["Ta", 0.7472, 0.3576, 0.2147], ["O", 0.8748, 0.6697, 0.6971]]}, "run_times": ["r²SCAN and HSE06 on the channel's crystal in our DFT code (8 atoms): 26 s on 16 vCPUs (Intel Xeon).", "melt, quench and vibrations of the glass with PET-MAD, 6 runs (107 atoms): 2,184 to 2,443 s each on 4 vCPUs (AMD EPYC).", "r²SCAN relaxation of the glass in our DFT code, 6 runs (107 atoms): 145 to 549 s each on 16 vCPUs (AMD EPYC, Intel Xeon).", "levels of the glass in our DFT code, once with HSE06 and twice with dielectric-dependent PBE0, 6 runs (107 atoms): 219 to 254 s each on 16 vCPUs (AMD EPYC).", "melt and quench of the insulator on the channel with PET-MAD, 10 runs (220 atoms): 977 to 1,294 s each on 16 vCPUs (AMD EPYC).", "r²SCAN relaxation of the stack in our DFT code, 10 runs (220 atoms): 113 to 414 s each on 16 vCPUs (AMD EPYC, Intel Xeon)."]}